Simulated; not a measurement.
{"formula": "Y2CuZn", "space_group": "Fm-3m", "property": "relaxed structure and formation energy", "method": {"name": "r²SCAN", "program": "dft", "known_error": "On alloys and other crystals with few anions or none in our tests, it missed measured formation enthalpies by 0.05 eV per atom and volumes by 1.5% on average. Its competing phases and elements may have used any of our builds. Put on one zero, their energies agreed within 0.13 meV per atom in nine of ten, but about one magnetic run in fifty ended in another state."}, "notes": ["A learned potential took the relaxation's first steps, and DFT finished it. No distortion of lower symmetry was looked for, except any that an order of spins or orbitals brings, so the crystal may be unstable against one.", "The hull is built from a list of measured and predicted phases of these elements, in the same method. Most of those were relaxed by a learned potential and then loosely by DFT, which in a few left the potential's cell as it was.", "In our tests the cohesive energies of 22 transition metals missed by 0.4 eV per atom on average, and a compound carries its elements' errors in proportion.", "The states at the Fermi level are averaged over about 0.1 eV.", "The formation energy is relative to hcp Y (ferromagnetic in r²SCAN, unlike the real metal; the moments lower that metal by about 40 meV per Y atom), fcc Cu and hcp Zn.", "The relaxed crystal is itself among the listed phases, one from the Materials Project."], "caution": "Some of these results are doubtful; see the notes after them.", "structure": {"cell": {"a": 7.032}, "sites": [["Y", "8c", 0.25, 0.25, 0.25], ["Cu", "4a", 0, 0, 0], ["Zn", "4b", 0.5, 0.5, 0.5]], "relaxed_in": "r²SCAN", "before_relaxation": {"source": "a calculated one from the Materials Project", "space_group": "Fm-3m", "cell": {"a": 7.041}, "sites": [["Y", "8c", 0.25, 0.25, 0.25], ["Cu", "4a", 0, 0, 0], ["Zn", "4b", 0.5, 0.5, 0.5]]}}, "values": {"formation_energy_eV_per_atom": -0.291, "energy_above_hull_meV_per_atom": 23, "cohesive_energy_eV_per_atom": 3.69, "band_gap_eV": 0.0, "states_at_fermi_level_per_eV_per_atom": 0.72, "unenhanced_sommerfeld_coefficient_mJ_per_K2_per_mol_of_atoms": 1.7, "density_g_per_cm3": 5.86, "volume_Å3_per_atom": 21.73, "magnetic_order": "none", "dimensions_of_bonding": 3, "is_polar": false, "nearest_neighbours_Å": {"Y–Cu": 3.04, "Y–Zn": 3.04}, "neighbours": {"Y": "4 Zn at 3.04 Å, 4 Cu at 3.04 Å and 6 Y at 3.52 Å", "Cu": "8 Y at 3.04 Å [cube]", "Zn": "8 Y at 3.04 Å [cube]"}, "shortest_distances_of_other_pairs_Å": {"Cu–Zn": 3.52}, "lowest_mixture_of_other_formulas": [{"formula": "YCu", "space_group": "Pnma", "share_of_atoms": 0.5, "formation_energy_eV_per_atom": -0.242, "structure_is_from": "the Materials Project"}, {"formula": "YZn", "space_group": "Pm-3m", "share_of_atoms": 0.5, "formation_energy_eV_per_atom": -0.385, "structure_is_from": "the Materials Project"}], "energy_above_that_mixture_meV_per_atom": 23}, "notes_on_the_results": {"notes": ["Another structure of this formula, one built by analogy with a form of Tb₂CuZn, in space group P4/mmm, lies 9 meV per atom below the crystal. That structure has a formation energy of −0.300 eV per atom and 21.6 Å³ per atom, and is listed with 4 atoms in its primitive cell. On its own mesh of k-points, that structure's gap is zero in r²SCAN.", "No lower state came from starting with parallel or opposed spins."]}, "run_times": {"relaxation_and_ground_state": ["The learned potential PET-MAD, first guess at the structure, which DFT may not use (4 atoms): 10 s on 4 vCPUs (AMD EPYC).", "r²SCAN single point, 12 runs: from 3 s (4 atoms, 7×7×7 k-mesh, light settings) to 10 s (8 atoms, 256 k-points, spin-polarised, light settings) on 4 vCPUs (AMD EPYC), summing to 72 s.", "r²SCAN relaxation, 2 runs (4 atoms, 4 steps): 4 s (432 k-points) and 9 s (14×14×14 k-mesh) on 4 vCPUs (AMD EPYC).", "r²SCAN single point with band energies (4 atoms, 8×8×8 k-mesh, bands at 96 k-points): 6 s on 4 vCPUs (AMD EPYC).", "Together these used 6.7 vCPU-minutes."]}}